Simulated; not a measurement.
{"formula": "ZrO2", "space_group": "P2_1/c", "property": "point defect", "of": {"defect": "O vacancy", "site": ["O", "4e", 0.4311, 0.1671, 0.6554]}, "method": {"name": "HSE06 supercell at one k-point, with the atoms held where r²SCAN left them after a search in PBEsol, and corrected for its size", "program": "VASP 6.6.1, with our DFT code for the band gap and the permittivities, and pydefect 0.10.1 for the correction", "known_error": "Seven anion vacancies' levels were 0.5 eV from measured ones on average."}, "notes": ["The remaining notes are on the crystal's structure and ground state.", "The gap in r²SCAN is typically 20 to 30% too narrow, by our tests."], "caution": "Some of these results are doubtful; see the notes after them.", "values": {"host_band_gap_eV": 5.21, "stable_charges": [2, 1, 0], "further_charges_may_be_stable": true, "transition_levels": [{"charges": "+2/+1", "above_valence_band_eV": 3.65, "below_conduction_band_eV": 1.56}, {"charges": "+1/0", "above_valence_band_eV": 4.13, "below_conduction_band_eV": 1.08}]}, "structure": {"cell": {"a": 5.154, "b": 5.226, "c": 5.331, "beta": 99.41}, "sites": [["Zr", "4e", 0.2239, 0.0421, 0.2903], ["O", "4e", 0.0503, 0.7573, 0.0222], ["O", "4e", 0.4311, 0.1671, 0.6554]], "relaxed_in": "r²SCAN", "starting_structure": "a calculated one from the Open Quantum Materials Database"}, "ground_state": {"method": "r²SCAN", "program": "our DFT code", "energy_above_hull_meV_per_atom": 0, "magnetic_order": "none"}, "notes_on_the_results": {"notes": ["Charges from +2 to 0 were calculated, in a supercell of 72 atoms whose images lie 9.6 Å apart. There, at one mean-value k-point, away from Γ, VASP relaxed seven defect structures with PBEsol, and then, with r²SCAN, the best at each charge that the defect held. A relaxation stops, often at its first step in the second functional, once it is predicted to gain under 4 meV more in the first or 8 meV in the second, and that gain is counted. One that runs out of steps may have up to 50 meV left. The size correction (after Kumagai and Oba) uses a static permittivity of 17 to 23 by axis. Of two sites it is on the one that is lowest at a charge of +2, by 0.72 eV in PBEsol. Its other charges were started only there, and on another site its levels may differ.", "VASP then ran HSE06 on three of the defect's structures and on the perfect cell, with the atoms held. Those are the states that were stable in r²SCAN or might become so, and the hybrid hasn't tested any other charge. The valence-band top is the perfect cell's highest level, moved by r²SCAN's step from its k-point to the true top, and the gap of 5.2 eV is HSE06's by our DFT code.", "As the Fermi level rises through the gap, the defect's charge goes from +2 to +1, then 0. (+2/+1) lies 3.65 eV above the valence-band top and 1.56 eV below the conduction-band bottom. (+1/0) lies 4.13 eV above the valence-band top and 1.08 eV below the conduction-band bottom. No negative state was found to be stable in the gap.", "Counting from the valence-band top, the study from r²SCAN's energies, in the same gap, has (+2/+1) at 3.55 eV; (+1/0) at 4.09 eV.", "At a charge of +2, its 3 nearest Zr (at first 2.05 to 2.16 Å away) move about 0.2 Å outwards. At a charge of +1, with one unpaired electron and 78% of the atoms' spin on three Zr, its 3 nearest Zr (at first 2.05 to 2.16 Å away) move about 0.1 Å outwards. At a charge of 0, its 3 nearest Zr (at first 2.05 to 2.16 Å away) move by under 0.05 Å on average.", "No run was made at a negative charge, since the search stops where PBEsol shows no level of the defect's own for more electrons, so such a state isn't ruled out.", "HSE06 often makes so wide a gap too narrow, by a few tenths of an eV or, in the widest, by over 2 eV, so levels may lie further from one edge or both than is given, and one just inside the true gap may be missed.", "The remaining notes are on the crystal's structure and ground state.", "The crystal's relaxation moved far from the starting structure."]}, "run_times": {"this_property": ["Our DFT code, r²SCAN single point (12 atoms, 72 k-points): 22 s on 4 vCPUs (Intel Xeon).", "Our DFT code, HSE06 single point with band energies (12 atoms, 40 k-points, bands at 3 k-points): 31 s on 16 vCPUs (AMD EPYC).", "Our DFT code, r²SCAN single point with band energies (12 atoms, 126 k-points, bands at 4 k-points): 12 s on 4 vCPUs (Intel Xeon).", "Our DFT code, r²SCAN DFPT Γ-point phonons, permittivity and Born charges with their ground state (12 atoms, 72 k-points, further k-points of its own for the field's response): 23 s on 16 vCPUs (AMD EPYC).", "pydefect, finite-size charge corrections, 9 runs: 2 to 3 s each on 4 vCPUs, summing to 20 s.", "Its runs, timed or not, include those on the perfect crystal, and the semilocal search for the defect's structures."]}}